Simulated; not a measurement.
{"formula": "Ge2SeS", "space_group": "P2_1/m", "property": "point defect", "of": {"defect": "As on Ge's site", "site": ["Ge", "2e", 0.1103, 0.25, 0.3669]}, "method": {"name": "HSE06 supercell at one k-point, with the atoms held where r²SCAN+rVV10 left them after a search in PBEsol, and corrected for its size", "program": "VASP 6.6.1, with our DFT code for the band gap and the permittivities, and pydefect 0.10.1 for the correction", "known_error": "Twenty donors' levels were 0.13 eV from measured ones on average, but the eight deeper than 0.1 eV were 0.3 off and the worst 1.2."}, "notes": ["Charges from +1 to −1 were calculated, in a supercell of 48 atoms whose images lie 9.7 Å apart. There, at one mean-value k-point, away from Γ, VASP relaxed eleven defect structures with PBEsol, and then, with r²SCAN+rVV10, the best at each charge that the defect held. A relaxation stops, often at its first step in the second functional, once it is predicted to gain under 4 meV more in the first or 8 meV in the second, and that gain is counted. One that runs out of steps may have up to 50 meV left. The size correction (after Kumagai and Oba) uses a static permittivity of 17 to 22 by axis. Of two sites it is on the one that is lowest at a charge of +1, by 0.00 eV in PBEsol. Its other charges were started only there, and on another site its levels may differ.", "Only the nearest neighbours are listed, so longer bonds may be left out.", "The remaining notes are on the crystal's structure and ground state.", "The gap in r²SCAN+rVV10 is typically 20 to 30% too narrow, by our tests."], "structure": {"cell": {"a": 4.499, "b": 3.708, "c": 10.725, "beta": 90.54}, "sites": [["Ge", "2e", 0.1103, 0.25, 0.3669], ["Ge", "2e", 0.3631, 0.25, 0.8847], ["Se", "2e", 0.5082, 0.25, 0.6536], ["S", "2e", 0.9856, 0.25, 0.1462]], "relaxed_in": "r²SCAN+rVV10", "starting_structure": "an ordered model of a disordered alloy, made by putting other elements into a structure from the Materials Project or the Crystallography Open Database and relaxing it with the learned potential PET-OMat"}, "values": {"host_band_gap_eV": 1.54, "stable_charges": [1, -1], "transition_levels": [{"charges": "+1/-1", "above_valence_band_eV": 1.04, "below_conduction_band_eV": 0.51}]}, "ground_state": {"method": "r²SCAN+rVV10", "program": "our DFT code", "energy_above_hull_meV_per_atom": 30, "magnetic_order": "none"}, "repeats": [{"of": "the study of a defect in HSE06", "report": ["Our DFT code repeated one HSE06 run for each charge that counts, on the structure that was picked from VASP's runs, with its own PAW files. Counting from the valence-band top, it has (+1/−1) at 1.04 eV (1.04 eV). VASP's values are in brackets. The gap, the step from the supercell's k-point to the true valence-band top and the permittivity weren't repeated. Our DFT code's orbitals weren't examined, so VASP's runs decide which states count."], "run_times": {"this_calculation": ["Our DFT code, HSE06 single point, 4 runs (48 atoms, 1 k-point): from 49 s to 95 s (spin-polarised) on 16 vCPUs (AMD EPYC), summing to 4.3 min.", "pydefect, finite-size charge corrections, 2 runs: 3 s each on 4 vCPUs (AMD EPYC).", "Our DFT code, r²SCAN+rVV10 single point with band energies (8 atoms, 120 k-points, bands at 26 k-points): 14 s on 4 vCPUs (AMD EPYC).", "Together these used 70 vCPU-minutes."]}}], "notes_on_the_results": {"notes": ["VASP then ran HSE06 on four of the defect's structures and on the perfect cell, with the atoms held. Those are the states that were stable in r²SCAN or might become so, and the hybrid hasn't tested any other charge. The valence-band top is the perfect cell's highest level, moved by r²SCAN's step from its k-point to the true top, and the gap of 1.5 eV is HSE06's by our DFT code.", "As the Fermi level rises through the gap, the defect's charge goes from +1 to −1. (+1/−1) lies 1.04 eV above the valence-band top and 0.51 eV below the conduction-band bottom. It takes more than one electron at once (negative U), and there the charge 0 lies 0.12 eV higher.", "Counting from the valence-band top, the study from r²SCAN+rVV10's energies, in the same gap, has (+1/−1) at 0.96 eV.", "At a charge of +1, it has 1 S at 2.28 Å and 2 Se at 2.42 Å, where Ge had 1 S at 2.43 Å and 2 Se at 2.54 Å. At a charge of −1, it has 1 S at 2.33 Å, 1 Se at 2.42 Å and 1 Ge at 2.59 Å, where Ge had 1 S at 2.43 Å and 2 Se at 2.54 Å, and lies 1.3 Å off the site."]}, "run_times": {"this_property": ["Our DFT code, r²SCAN single point, 2 runs (8 atoms): 7 s (60 k-points) and 12 s (200 k-points) on 4 vCPUs (AMD EPYC).", "Our DFT code, r²SCAN single point with band energies, 3 runs (8 atoms): from 6 s (60 k-points, bands at 24 k-points) to 16 s (60 k-points, bands at 110 k-points) on 4 vCPUs (AMD EPYC), summing to 33 s.", "Our DFT code, HSE06 single point with band energies (8 atoms, 96 k-points, bands at 4 k-points): 1.8 min on 16 vCPUs (AMD EPYC).", "Our DFT code, r²SCAN DFPT Γ-point phonons, permittivity and Born charges with their ground state (8 atoms, 120 k-points, 360-point k-mesh for the density and further k-points of its own for the field's response): 2.0 min on 16 vCPUs (AMD EPYC).", "pydefect, finite-size charge corrections, 18 runs: 2 to 4 s each on 4 vCPUs, summing to 44 s.", "Its runs, timed or not, include those on the perfect crystal, and the semilocal search for the defect's structures."]}}